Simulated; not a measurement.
{"formula": "Ga3AlO6", "space_group": "R-3", "property": "point defect", "of": {"defect": "N on O's site", "site": ["O", "18f", 0.001, 0.2994, 0.3759]}, "method": {"name": "r²SCAN supercell at one k-point, searched from several starting structures in PBEsol, relaxed in VASP, given its energies by single points in our DFT code, corrected for its size, and set against HSE06's band edges, with VASP's changes of energy in a larger supercell of 220 atoms", "program": "VASP 6.6.1 for the supercells' structures, with our DFT code for their energies, our DFT code for the band edges and the permittivity, and pydefect 0.10.1 for the correction", "known_error": "Twenty-four acceptors' levels were 0.26 eV from measured ones on average, and mostly too deep; formation energies were 0.5 eV off for Schottky and Frenkel pairs, nearly all in halides, and a like calculation of neutral oxygen vacancies was 0.8 eV off; those tests had no larger supercell, with which 21 acceptors' error fell from 0.22 to 0.16 eV. All those tests but the oxygen vacancies' had VASP's energies for the supercells, and not our DFT code's. The cells weren't relaxed again in our DFT code, which would usually change the energies only slightly. A capture's relaxation and emission peak are more sensitive to that."}, "notes": ["The remaining notes are on the crystal's structure and ground state.", "The gap in r²SCAN is typically 20 to 30% too narrow, by our tests."], "values": {"host_band_gap_eV": 5.28, "stable_charges": [3, 2, 1, 0, -1], "further_charges_may_be_stable": true, "transition_levels": [{"charges": "+3/+2", "above_valence_band_eV": 1.17, "below_conduction_band_eV": 4.11}, {"charges": "+2/+1", "above_valence_band_eV": 1.38, "below_conduction_band_eV": 3.9}, {"charges": "+1/0", "above_valence_band_eV": 1.48, "below_conduction_band_eV": 3.8}, {"charges": "0/-1", "above_valence_band_eV": 2.36, "below_conduction_band_eV": 2.92}], "formation_energy_with_fermi_level_at_valence_band_top_eV": {"+3": -1.14, "+2": 0.02, "+1": 1.41, "0": 2.88, "-1": 5.24}, "formation_energy_with_fermi_level_in_mid_gap_eV": 2.6, "growth_for_these_energies": {"favours_the_defect": "most", "chemical_potentials_from_elements_at_0_K_eV": {"N": -1.03, "O": -3.29}, "in_equilibrium_with": ["the phases into which the crystal would decompose, in its place", "N₂ gas at 1000 K and 1 bar", "solid Ga₂O₃ from the Materials Project", "solid GaN from the Materials Project"]}, "unpaired_electrons": {"+3": 0, "+2": 1, "+1": 0, "0": 1, "-1": 0}, "capture_of_a_carrier": {"charge_before": 0, "captures": "electron", "zero_phonon_line_eV": 2.92, "relaxation_energy_eV": null, "mean_phonon_energy_meV": null, "huang_rhys_factor": null, "classical_barrier_to_nonradiative_capture_eV": null, "emission_peak_if_radiative_eV": null, "emission_width_at_300_K_eV": null}}, "structure": {"cell": {"a": 4.929, "c": 26.675}, "sites": [["Ga", "6c", 0, 0, 0.0737], ["Ga", "6c", 0, 0, 0.1784], ["Ga", "6c", 0, 0, 0.3213], ["Al", "6c", 0, 0, 0.4258], ["O", "18f", 0.001, 0.2994, 0.3759], ["O", "18f", 0.0109, 0.6955, 0.1246]], "relaxed_in": "r²SCAN", "starting_structure": "an ordered model of a disordered alloy, made by putting other elements into a structure from the Materials Project or the Crystallography Open Database and relaxing it with the learned potential PET-OMat"}, "ground_state": {"method": "r²SCAN", "program": "our DFT code", "energy_above_hull_meV_per_atom": 21, "magnetic_order": "none"}, "notes_on_the_results": {"notes": ["Charges from +3 to −1 were calculated, in a supercell of 80 atoms whose images lie 9.9 Å apart. There, at one mean-value k-point, away from Γ, VASP relaxed 92 defect structures with PBEsol, and then, with r²SCAN, the best at each charge that the defect held. A relaxation stops, often at its first step in the second functional, once it is predicted to gain under 4 meV more in the first or 8 meV in the second, and that gain is counted. One that runs out of steps may have up to 50 meV left. The size correction (after Kumagai and Oba) uses a static permittivity of 11.5 to 16.3 by axis. Each of two sites of O had its own search through the charges. The numbers here are for the site O1, on which the defect costs least in r²SCAN, to within 0.05 eV, at a charge of 0.", "Aligned by the mean electrostatic potential, HSE06's valence-band top lies 0.82 eV below r²SCAN's, and its conduction-band bottom 0.25 eV above r²SCAN's, whose gap is 4.21 eV with the supercell's settings. Unless it is said below, a deep level stays put while those edges move, so its depth changes by that edge's shift.", "The formation energies and levels are from single points in our DFT code with r²SCAN, at the same k-point, on the structures that VASP relaxed: the perfect cell's and the defect's at charges of +3, +2, +1, 0 and −1. The elements' energies are our DFT code's too, as the chemical potentials are. The structures, the spins, the orbitals that decide which states count, the changes in the larger supercell and the relaxation that follows a capture are VASP's. So are r²SCAN's own gap and band edges above. Any other structure's energy is VASP's, plus the two codes' difference at the nearest of those charges.", "With r²SCAN, VASP also relaxed the states that are stable or nearly so in a larger supercell, of 220 atoms whose images lie 13.0 Å apart, and corrected them likewise. That changed their energies by +0.15 eV at +3, +0.09 eV at +2, +0.04 eV at +1, −0.01 eV at 0 and 0.00 eV at −1. The results include those changes, while the structures, the relaxation that follows a capture and any other state's energy are the first cell's. Counting from the valence-band top, the first cell alone gave (+3/+2) at 1.23 eV; (+2/+1) at 1.44 eV; (+1/0) at 1.52 eV; (0/−1) at 2.35 eV.", "At a charge of −1, it has 3 Ga at 1.86 to 1.95 Å and 1 Al at 1.93 Å, where O had 3 Ga at 1.91 to 2.07 Å and 1 Al at 1.98 Å. At a charge of 0, with one unpaired electron and 71% of the atoms' spin on one N, it has 3 Ga at 1.92 to 2.11 Å and 1 Al at 2.03 Å, where O had 3 Ga at 1.91 to 2.07 Å and 1 Al at 1.98 Å. At a charge of +1, it has 1 O at 1.58 Å, 2 Ga at 1.93 to 1.99 Å and 1 Al at 1.99 Å, where O had 3 Ga at 1.91 to 2.07 Å and 1 Al at 1.98 Å (of which 1 Ga is now 2.38 Å away), and lies 0.4 Å off the site, and one O atom has moved 0.8 Å towards the defect's site. At a charge of +2, with one unpaired electron and 63% of the atoms' spin on one N, it has 1 O at 1.43 Å, 1 Ga at 1.97 Å and 1 Al at 2.08 Å, where O had 3 Ga at 1.91 to 2.07 Å and 1 Al at 1.98 Å (of which 2 Ga are now 2.13 to 2.71 Å away), and lies 0.6 Å off the site, and one O atom has moved 0.8 Å towards the defect's site. At a charge of +3, it has 2 O at 1.45 to 1.49 Å and 2 Ga at 2.08 Å, where O had 3 Ga at 1.91 to 2.07 Å and 1 Al at 1.98 Å (of which 1 Ga is now 3.35 Å away and 1 Al is now 2.40 Å away), and lies 1.2 Å off the site, and one O atom has moved 0.7 Å towards the defect's site.", "These energies put the crystal 21 meV per atom above its competing phases of other formulas, which is within the functional's error, so it is taken as level with them, which narrows the chemical potentials' range or fixes them.", "At a charge of 0 the defect can capture an electron from the conduction-band bottom, which frees 2.92 eV. The energy that the atoms then give to phonons is too sensitive to the small forces that were left on the initial structure, so it isn't given, and nor is what follows from it. Any error in HSE06's gap passes into these energies.", "The levels on the other site are only for information, and are from r²SCAN's energies in the first supercell, counted from HSE06's valence-band top. On O2 it costs 0.16 eV more in mid-gap, and has (+3/+2) at 1.25 eV; (+2/+1) at 1.42 eV; (+1/0) at 1.50 eV; (0/−1) at 2.55 eV.", "N₂ and O₂ are taken as no richer than at 1000 K and 1 bar, and all else is at 0 K. With the Fermi level less than 0.38 eV above the valence-band top, or less than 0.04 eV below the conduction-band bottom, its energy is below zero, so it would form until it had pushed the Fermi level back.", "The charges +2 and +1 are stable by 0.11 eV at most, which is within this method's error, so they may not all be stable. No charge more positive than +3 was calculated, though it may reach one, so a level may be missing, and the formation energy too high. Only the nearest neighbours are listed, so longer bonds may be left out. An element's sites are numbered in the order in which the structure lists them. HSE06 often makes so wide a gap too narrow, by a few tenths of an eV or, in the widest, by over 2 eV, so levels may lie further from one edge or both than is given, and one just inside the true gap may be missed. The edges' error also passes into the formation energies of charged states, and of those with a shallow or localised carrier."]}, "run_times": {"this_property": ["Our DFT code, r²SCAN single point, 7 runs: from 4 s (20 atoms, 50 k-points) to 53 s (80 atoms, 1 k-point, spin-polarised, charged cell) on 4 vCPUs, summing to 3.0 min.", "Our DFT code, HSE06 single point with band energies (20 atoms, 32 k-points, bands at 2 k-points): 32 s on 16 vCPUs (AMD EPYC).", "Our DFT code, r²SCAN single point with band energies (20 atoms, 108 k-points, bands at 4 k-points): 10 s on 4 vCPUs (AMD EPYC).", "Our DFT code, r²SCAN DFPT Γ-point phonons, permittivity and Born charges with their ground state (20 atoms, 50 k-points, further k-points of its own for the field's response): 22 s on 16 vCPUs (AMD EPYC).", "pydefect, finite-size charge corrections, 101 runs: 2 to 4 s each on 4 vCPUs, summing to 3.8 min.", "Its runs, timed or not, include those on the perfect crystal, and any on an element, but not those behind its hull of competing phases."]}}